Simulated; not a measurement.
{"formula": "Tl2Te3O7", "space_group": "P-1", "property": "band gap under pressure", "method": {"name": "r²SCAN, from cells of slightly less and more volume with the shape and atoms relaxed, at 0 K", "program": "dft", "known_error": "In our tests of r²SCAN on nine mostly stiff crystals without moments, the gap's dE/d ln V was on average 1.0 eV from the measured one and its dE/dP 7 meV per GPa, though a soft crystal's error per GPa can be many times that."}, "notes": ["The slopes leave out spin–orbit coupling, which can change them.", "The remaining notes are on the crystal's structure and ground state.", "The gap in r²SCAN is typically 20 to 30% too narrow, by our tests."], "values": {"gap_slope_with_pressure_meV_per_GPa": -67.8, "gap_slope_with_log_volume_eV": 1.5, "least_direct_gap_slope_with_log_volume_eV": 1.05, "hydrostatic_bulk_modulus_GPa": 22.2}, "structure": {"cell": {"a": 6.881, "b": 7.507, "c": 10.036, "alpha": 92.34, "beta": 108.75, "gamma": 113.09}, "sites": [["Tl", "2i", 0.1132, 0.3522, 0.1719], ["Tl", "2i", 0.2964, 0.5448, 0.5661], ["Te", "2i", 0.1309, 0.8529, 0.232], ["Te", "2i", 0.264, 0.0134, 0.6638], ["Te", "2i", 0.4882, 0.7104, 0.9843], ["O", "2i", 0.0517, 0.9691, 0.3669], ["O", "2i", 0.1081, 0.7431, 0.6294], ["O", "2i", 0.1544, 0.647, 0.32], ["O", "2i", 0.2354, 0.6543, 0.032], ["O", "2i", 0.3242, 0.0334, 0.8673], ["O", "2i", 0.349, 0.4009, 0.8782], ["O", "2i", 0.4428, 0.0379, 0.3097]], "relaxed_in": "r²SCAN", "starting_structure": "a calculated one from the Materials Project"}, "ground_state": {"method": "r²SCAN", "program": "dft", "energy_above_hull_meV_per_atom": 0, "band_gap_eV": 3.09, "band_gap_with_spin_orbit_eV": 3.0, "magnetic_order": "none"}, "notes_on_the_results": {"notes": ["With 2% less and more volume (steps of 0.02 in ln V), and the shape and atoms relaxed, the pressure changes by +0.48 and −0.40 GPa, which is a bulk modulus of 22.2 GPa. Each 1% of volume changes a by 0.19%, b by 0.34% and c by 0.49%, and the angles too.", "The r²SCAN gap changes by −30 meV when squeezed and by +31 meV when stretched, so dE/d ln V is 1.50 eV and dE/dP is −67.8 meV per GPa.", "The least direct gap changes by −20 meV when squeezed and by +22 meV when stretched, so its dE/d ln V is 1.05 eV and its dE/dP is −47.2 meV per GPa."]}, "run_times": {"this_property": ["r²SCAN relaxation in a fixed cell, 11 runs (24 atoms, 108 k-points): from 28 s (1 step) to 99 s (9 steps) on 16 vCPUs (AMD EPYC), summing to 12 min.", "r²SCAN single point with band energies, 3 runs (24 atoms): from 13 s (36 k-points, bands at 46 k-points) to 15 s (24 k-points, bands at 50 k-points) on 16 vCPUs (AMD EPYC), summing to 42 s.", "Together these used 3.5 vCPU-hours."]}}